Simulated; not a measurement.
{"formula": "Ti2Mn2Ir2GaAl", "space_group": "C222", "property": "Bader charges", "method": {"name": "r²SCAN, with Bader's analysis of the density", "program": "our DFT code", "known_error": "In our tests on over 100 crystals, our DFT code's and VASP's mean charges of an element differed by 0.01 e in the median, and by about 0.3 e at most, in perchlorates, where our DFT code's match a calculation with all the electrons."}, "notes": ["A Bader charge is not an oxidation state: in a salt it's usually smaller, and in an alloy it also counts how the atoms share the space.", "Our own script averages the atoms' charges, and gives any maximum of the density on a bond between two like atoms of a non-metal or metalloid to those atoms.", "The values leave out spin–orbit coupling.", "The remaining notes are on the crystal's structure and ground state.", "r²SCAN can choose the wrong magnetic order, or give one to a crystal that really has none."], "caution": "The crystal's structure or ground state is in some doubt; see the notes after the results.", "structure": {"cell": {"a": 5.88, "b": 6.249, "c": 6.277}, "sites": [["Ti", "2a", 0, 0, 0], ["Ti", "2c", 0.5, 0, 0.5], ["Mn", "4k", 0.25, 0.25, 0.7515], ["Ir", "4k", 0.25, 0.25, 0.2539], ["Ga", "2b", 0, 0.5, 0], ["Al", "2d", 0, 0, 0.5]], "relaxed_in": "r²SCAN", "starting_structure": "a calculated one from the Open Quantum Materials Database"}, "values": {"mean_charges_e": {"Ti": 1.38, "Mn": 0.27, "Ir": -2.52, "Ga": 0.06, "Al": 1.69}, "mean_basin_volumes_Å3": {"Ti": 9.6, "Mn": 12.7, "Ir": 25.2, "Ga": 13.5, "Al": 6.9}}, "ground_state": {"method": "r²SCAN", "program": "our DFT code", "energy_above_hull_meV_per_atom": 13, "magnetic_order": "antiferromagnetic"}, "notes_on_the_results": {"notes": ["The remaining notes are on the crystal's structure and ground state.", "The crystal's relaxation began in space group P-4m2 with 8 atoms in the primitive cell, and didn't keep that symmetry.", "The ground state's band edges weren't searched for again with spin–orbit coupling, so its gap with that may be too wide.", "Calculated moments can open a gap as narrow as this crystal's in one that is really a metal, as r²SCAN's do in TaSe₂, though a real gap may also be wider."]}, "run_times": {"this_property": ["Our DFT code, r²SCAN single point with Bader charges (32 atoms, 192 k-points, spin-polarised): 2.1 min on 16 vCPUs (AMD EPYC)."]}}